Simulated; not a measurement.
{"formula": "FeB", "space_group": "Pnma", "property": "the elastic constants, and the bulk, shear and Young's moduli, in a hybrid", "method": {"name": "small strains in a hybrid, starting from the crystal as relaxed in r²SCAN0", "program": "dft", "run_in": "r²SCAN0", "in_general": "The crystal is strained slightly along each independent direction, in the hybrid that relaxed it and its own magnetic order. Each cell's atoms are relaxed on a coarse k-mesh, and r²SCAN's change of stress on a fine one corrects for that, except in a magnetic or correlated insulator, or where a strain nearly closes r²SCAN's gap. The moduli are Hill's means at 0 K. The DFT code relaxes the crystal and each strained cell's atoms, and gives the stresses. Our own scripts combine them and fit the constants.", "caveats": ["Those differ slightly, which adds to the error of any difference between the runs, and can by itself fail a check."]}, "caution": "Some of these results are doubtful; see the notes after them.", "structure": {"cell": {"a": 5.634, "b": 2.962, "c": 4.276}, "sites": [["Fe", "4c", 0.1652, 0.25, 0.1121], ["B", "4c", 0.0293, 0.25, 0.5893]], "relaxed_in": "r²SCAN0", "starting_structure": "a measured one from the Crystallography Open Database"}, "values": {"bulk_modulus_in_GPa": 174, "shear_modulus_in_GPa": 142, "Young's_modulus_in_GPa": 335}, "notes_on_the_results": {"notes": ["The DFT code strained the relaxed crystal in r²SCAN0. Its largest moment is 3.16 μB. Its stresses are corrected for a coarse k-mesh by runs of r²SCAN. r²SCAN has next to no gap there, so that correction is rough. With unscreened exchange a metal's shear constants may be further off. HSE06 is poor for d metals. In a magnetic alloy or element, r²SCAN0 has several states of the d orbitals, and one of lower symmetry may lie below this one. In our tests in HSE06 one did in four of eight such metals, by 0.04 to 0.21 eV per atom.", "Elastic constants in GPa (atoms relaxed under strains of about 2%, x along a and y in the plane of a and b): C₁₁ = 330, C₁₂ = 67.2, C₁₃ = 91.5, C₂₂ = 540, C₂₃ = 50.0, C₃₃ = 307, C₄₄ = 135, C₅₅ = 114, C₆₆ = 158.", "A polycrystal, by Hill's mean: bulk modulus 174 GPa, shear modulus 142 GPa, Young's modulus 335 GPa, Poisson's ratio 0.18.", "With 350 k-points on the coarse mesh in place of 250, the bulk and shear moduli are 177 and 143 GPa, and single strains' stiffnesses move by up to 7%.", "Held at the hybrid's lattice and not its own, and with its atoms relaxed, r²SCAN gives a bulk modulus of 145 GPa and a shear modulus of 122 GPa."], "on_the_method": {"caveats": ["The DFT code strained the relaxed crystal in r²SCAN0. Its largest moment is 3.16 μB. Its stresses are corrected for a coarse k-mesh by runs of r²SCAN.", "With 350 k-points on the coarse mesh in place of 250, the bulk and shear moduli are 177 and 143 GPa, and single strains' stiffnesses move by up to 7%.", "r²SCAN has next to no gap there, so that correction is rough. With unscreened exchange a metal's shear constants may be further off. HSE06 is poor for d metals. In a magnetic alloy or element, r²SCAN0 has several states of the d orbitals, and one of lower symmetry may lie below this one. In our tests in HSE06 one did in four of eight such metals, by 0.04 to 0.21 eV per atom."]}}, "run_times": {"this_calculation": ["r²SCAN relaxation in a fixed cell for the elastic constants, 7 runs (8 atoms, 4,416 k-points, spin-polarised): from 9.6 min to 22 min (both of those: 7 steps) on 16 vCPUs (Intel Xeon), summing to 1.9 h.", "r²SCAN0 relaxation in a fixed cell for the elastic constants, 7 runs (8 atoms, 250 k-points, spin-polarised): from 6.0 min (4 steps) to 11 min (6 steps) on 16 vCPUs, summing to 62 min.", "r²SCAN single point for the elastic constants, 13 runs (8 atoms, spin-polarised): from 10 s (250 k-points) to 16 s (350 k-points) on 4 vCPUs (Intel Xeon), summing to 2.9 min.", "r²SCAN single point for the elastic constants, 7 runs (8 atoms, 4,416 k-points, spin-polarised): 38 s to 2.0 min each on 16 vCPUs, summing to 9.1 min.", "r²SCAN0 single point for the elastic constants, 6 runs (8 atoms, 350 k-points, spin-polarised): 3.3 to 4.5 min each on 16 vCPUs, summing to 24 min.", "Together these used 56 vCPU-hours."]}}